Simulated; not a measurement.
{"material": "amorphous SiO₂/largely crystalline HfO₂ with an oxide layer of 75% Al and 25% Sn", "family": "dipole layers between amorphous silica and largely crystalline hafnia", "design": {"dopant": "Sn", "codopant": "Al", "share": 75}, "added_cations_1e14_per_cm2": {"Al": 5.44, "Sn": 1.81}, "method": "Learned potentials made this structure. NEP89 quenched the two films, and PET-MAD relaxed them, and then, with every mass set to 25 u, melted the middle of the stack at 5000 K, held it at 3200 K for 4.5 ps, cooled it to 1400 K in 9 ps and then to 100 K, and relaxed it. r²SCAN at 500 eV (PAW, Γ point, dipole correction) then relaxed it for up to 12 steps, towards 0.12 eV/Å. Atoms tagged 0 stayed where the potentials put them, and those tagged 2 moved as one body. The undoped stacks' and crystalline oxides' values were calculated beforehand in the DFT code, with the same PAW files. A threshold shift is the vacuum step of a blank, which is the same stack with a layer of HfO₂, less this stack's.", "check_against_measurements": "This method missed its check: for six elements, differences between mean shifts were 0.32 V off, where 0.25 was allowed and predicting no change gives 0.44. That supports a large change's direction, and not its size. The other quantities are unchecked. Measured with Al alone, in other stacks: +40 mV for each 10¹⁴/cm² (Suarez-Segovia et al., IEEE Electron Device Letters), and +0.12 V for 0.56 nm of its oxide (Zheng et al., IEEE Transactions on Electron Devices, 2022). No measured shift was compared for Sn.", "limits": "There is no silicon channel, gate metal or fixed charge, and the layer was put at the interface by hand. The potentials have no explicit long-range electrostatics. PET-MAD's energies favour large dipoles more than r²SCAN's do, so it probably exaggerates differences between layers. The slab's free faces can set its gap. The melt's height is fixed by an assumed volume for each oxide, which the added thickness mostly repeats.", "note": "This is one small glass. Its step scatters from glass to glass by 0.6 to 1.2 V, depending on the layer, so only the mean of many is a prediction. A state's shares are as the DFT code divides it among the atoms, and another division would give other shares.", "zero_of_the_shifts": "The blank only adds HfO₂ to HfO₂, which should shift nothing, yet its vacuum step lies 0.26 ± 0.05 V from that of the stack with no layer, for an unknown cause. So the zero of these shifts is unsure by about that much, and those from the blank were mostly more negative than the measured ones. This layer's mean shift is negative from the blank and positive from the stack with no layer, so the calculation doesn't show which way it moves a threshold.", "threshold_shift_of_all_cells_V": {"mean": -0.05, "standard_error": 0.076, "cells": 117, "mean_from_the_stack_with_no_layer": 0.253}, "r2SCAN": {"vacuum_step_hafnia_less_silica_eV": -0.062, "slab_gap_eV": 1.813, "highest_filled_state_shares": {"O": 0.95, "Si": 0.0, "Hf": 0.05, "Al": 0.0, "Sn": 0.0}, "lowest_empty_state_shares": {"O": 0.55, "Si": 0.02, "Hf": 0.04, "Al": 0.02, "Sn": 0.38}, "threshold_shift_V": -1.227, "largest_force_left_eV_per_angstrom": 0.22, "dopants": {"Al": {"effective_coordination_number": 3.91, "oxygen_bond_angstrom": 1.784, "share_of_its_oxygens_on_Si": 0.44, "share_of_its_oxygens_on_Hf": 0.38}, "Sn": {"effective_coordination_number": 4.05, "oxygen_bond_angstrom": 1.984, "share_of_its_oxygens_on_Si": 0.12, "share_of_its_oxygens_on_Hf": 0.5}}, "Si_O_Si_bridges": 46, "oxygens_on_one_Si": 6, "O_O_bonds": 0}, "structure_from_the_learned_potentials": {"cell_angstrom": [10.5, 10.5, 29.0], "elements": "O O O Si O Si Si Si Si O O O Si O O Si O O Si O Si O O Si O Si O Si O Si O O O O O Si O O Si O Si O O O O O O Si O O O O O O O Si O Si Si Si Si O Si O O O O O Si O O O O Hf O Hf Hf O O O O O O O O O Hf Hf O O O Hf O Hf O O O O Hf O Hf O O O Hf O Hf Hf O O O O Hf Hf Hf O Hf Hf O Hf O O O Hf Hf Hf O O O Hf O Hf O O O O O O O O Hf O O O O Al O O O Al Al O O O O Sn Al O Sn O Al O Al O O", "tags": "101001111001011111000011000010001111110101010010000100011110101101010100221221221222211121211122222122112111212212211112111122121221112121111222111111111111111111111", "positions_angstrom": [[2.67, 5.333, 10.554], [8.64, 5.703, 7.735], [2.386, 9.868, 9.319], [5.654, 4.928, 6.925], [6.681, 10.021, 9.034], [5.919, 0.929, 9.315], [0.128, 2.884, 13.858], [2.44, 6.552, 11.62], [1.596, 4.814, 9.438], [6.353, 4.644, 8.371], [8.553, 8.902, 7.616], [1.074, 2.656, 12.516], [1.719, 0.686, 8.716], [7.949, 0.477, 12.277], [8.432, 5.92, 12.039], [9.232, 10.139, 11.678], [4.567, 0.724, 10.273], [9.328, 2.597, 11.271], [2.967, 1.622, 6.147], [2.766, 3.223, 5.836], [8.082, 9.222, 9.114], [2.188, 3.916, 8.204], [7.993, 7.782, 9.911], [0.424, 2.551, 10.995], [8.873, 7.211, 5.588], [7.969, 4.474, 8.582], [9.904, 9.843, 5.576], [2.728, 4.519, 6.789], [9.679, 4.265, 13.108], [0.227, 0.651, 6.117], [0.451, 7.987, 6.957], [4.494, 1.259, 5.653], [7.333, 3.356, 12.386], [9.103, 10.077, 10.056], [8.276, 4.522, 10.124], [2.936, 8.383, 9.507], [1.254, 1.576, 9.997], [6.452, 7.6, 11.928], [8.563, 2.838, 6.194], [3.163, 0.827, 12.911], [8.208, 5.837, 6.164], [6.854, 1.847, 10.26], [2.876, 1.287, 7.741], [4.719, 9.437, 12.234], [8.455, 3.114, 7.808], [5.592, 3.574, 6.06], [1.233, 6.419, 12.664], [9.53, 8.482, 6.403], [0.432, 0.506, 7.732], [6.58, 5.996, 6.117], [1.726, 0.815, 5.454], [2.005, 7.849, 10.724], [4.114, 5.325, 7.051], [0.811, 6.047, 8.743], [7.326, 1.817, 5.778], [7.984, 7.347, 11.474], [4.4, 10.075, 17.683], [4.414, 0.461, 11.886], [4.92, 7.976, 11.587], [1.43, 6.865, 7.491], [7.108, 1.834, 11.856], [1.761, 5.754, 6.34], [8.627, 4.193, 11.705], [0.53, 3.999, 10.283], [8.563, 4.352, 5.508], [3.914, 6.888, 12.253], [5.712, 1.647, 7.892], [4.483, 8.167, 10.011], [5.797, 2.002, 6.321], [9.156, 8.456, 12.192], [2.737, 7.598, 8.122], [9.898, 2.016, 5.813], [8.209, 3.051, 21.732], [9.682, 10.05, 23.117], [7.265, 10.062, 17.912], [9.684, 3.05, 23.117], [1.845, 8.3, 22.014], [1.604, 8.248, 19.681], [0.478, 4.798, 23.484], [2.958, 6.55, 21.729], [8.334, 4.549, 15.739], [5.679, 6.552, 21.535], [8.537, 1.301, 23.545], [3.286, 4.8, 23.543], [8.207, 6.553, 21.733], [4.326, 4.461, 18.617], [5.529, 3.125, 19.483], [3.156, 8.533, 18.264], [0.478, 8.301, 23.487], [3.384, 1.775, 16.005], [5.678, 10.05, 21.536], [5.602, 10.045, 19.421], [1.136, 4.762, 19.893], [0.418, 6.612, 19.348], [0.432, 3.049, 21.529], [5.726, 1.3, 23.492], [2.96, 3.05, 21.728], [8.538, 8.302, 23.546], [4.432, 3.049, 23.119], [1.654, 1.206, 19.76], [7.095, 1.301, 22.021], [3.285, 1.301, 23.542], [7.731, 8.082, 16.207], [1.166, 9.099, 13.839], [7.097, 4.801, 22.019], [9.592, 1.16, 19.75], [4.856, 5.553, 17.104], [0.217, 9.995, 19.154], [0.429, 10.049, 21.53], [7.045, 4.527, 19.872], [0.43, 6.551, 21.53], [8.538, 4.803, 23.544], [8.096, 7.946, 18.392], [7.093, 8.302, 22.022], [1.847, 4.799, 22.014], [1.73, 2.912, 17.812], [1.847, 4.454, 16.58], [2.969, 1.167, 17.892], [9.535, 8.459, 19.756], [4.429, 10.05, 23.12], [1.826, 10.028, 17.786], [9.899, 6.964, 14.638], [1.264, 6.029, 17.544], [7.895, 4.7, 18.073], [1.846, 1.301, 22.013], [9.683, 6.551, 23.116], [0.547, 4.093, 15.019], [5.727, 4.8, 23.489], [4.352, 1.494, 19.303], [4.43, 6.549, 23.119], [5.681, 3.049, 21.535], [8.233, 1.493, 18.299], [9.373, 3.292, 18.261], [6.868, 8.461, 19.841], [3.285, 8.3, 23.541], [6.694, 6.225, 17.598], [0.477, 1.301, 23.484], [6.857, 1.334, 19.855], [3.586, 4.723, 15.819], [9.09, 6.151, 18.705], [0.448, 2.846, 19.468], [2.957, 10.051, 21.729], [8.206, 10.051, 21.732], [5.725, 8.3, 23.494], [6.712, 3.026, 17.78], [9.767, 0.921, 15.591], [9.166, 2.283, 14.42], [9.968, 0.698, 17.35], [3.939, 7.192, 17.108], [9.473, 8.291, 15.785], [7.668, 2.956, 15.226], [0.14, 0.237, 12.085], [5.989, 3.051, 14.86], [9.107, 9.866, 15.006], [5.569, 1.472, 12.545], [4.75, 1.579, 14.667], [0.285, 7.764, 13.24], [5.567, 10.297, 14.843], [7.154, 9.964, 15.87], [10.032, 8.415, 17.412], [9.576, 5.205, 14.64], [7.861, 1.405, 16.152], [1.411, 0.249, 13.339], [0.792, 1.394, 14.619], [4.243, 8.653, 19.808]]}, "structure_after_r2SCAN": {"cell_angstrom": [10.5, 10.5, 29.0], "elements": "O O O Si O Si Si Si Si O O O Si O O Si O O Si O Si O O Si O Si O Si O Si O O O O O Si O O Si O Si O O O O O O Si O O O O O O O Si O Si Si Si Si O Si O O O O O Si O O O O Hf O Hf Hf O O O O O O O O O Hf Hf O O O Hf O Hf O O O O Hf O Hf O O O Hf O Hf Hf O O O O Hf Hf Hf O Hf Hf O Hf O O O Hf Hf Hf O O O Hf O Hf O O O O O O O O Hf O O O O Al O O O Al Al O O O O Sn Al O Sn O Al O Al O O", "tags": "101001111001011111000011000010001111110101010010000100011110101101010100221221221222211121211122222122112111212212211112111122121221112121111222111111111111111111111", "positions_angstrom": [[2.781, 5.357, 10.46], [8.64, 5.703, 7.735], [2.378, 9.862, 9.31], [5.654, 4.928, 6.925], [6.681, 10.021, 9.034], [5.929, 0.932, 9.305], [0.289, 2.818, 13.849], [2.536, 6.528, 11.574], [1.631, 4.83, 9.433], [6.353, 4.644, 8.371], [8.553, 8.902, 7.616], [1.191, 2.638, 12.48], [1.719, 0.686, 8.716], [7.892, 0.44, 12.219], [8.535, 5.888, 11.96], [9.217, 10.114, 11.658], [4.58, 0.716, 10.223], [9.399, 2.58, 11.23], [2.967, 1.622, 6.147], [2.766, 3.223, 5.836], [8.082, 9.222, 9.114], [2.188, 3.916, 8.204], [7.992, 7.765, 9.867], [0.495, 2.561, 10.996], [8.873, 7.211, 5.588], [7.969, 4.474, 8.582], [9.904, 9.843, 5.576], [2.728, 4.519, 6.789], [9.808, 4.243, 13.044], [0.227, 0.651, 6.117], [0.451, 7.987, 6.957], [4.494, 1.259, 5.653], [7.443, 3.286, 12.463], [9.1, 10.079, 10.035], [8.27, 4.452, 10.124], [2.96, 8.39, 9.496], [1.282, 1.591, 9.975], [6.5, 7.507, 11.892], [8.563, 2.838, 6.194], [3.07, 0.685, 12.652], [8.208, 5.837, 6.164], [6.856, 1.882, 10.237], [2.876, 1.287, 7.741], [4.93, 9.461, 12.149], [8.455, 3.114, 7.808], [5.592, 3.574, 6.06], [1.318, 6.306, 12.574], [9.53, 8.482, 6.403], [0.432, 0.506, 7.732], [6.58, 5.996, 6.117], [1.726, 0.815, 5.454], [2.057, 7.845, 10.725], [4.114, 5.325, 7.051], [0.811, 6.047, 8.743], [7.326, 1.817, 5.778], [8.033, 7.302, 11.423], [4.115, 9.677, 17.218], [4.422, 0.443, 11.832], [4.997, 7.978, 11.539], [1.43, 6.865, 7.491], [7.084, 1.82, 11.826], [1.761, 5.754, 6.34], [8.733, 4.15, 11.695], [0.597, 4.034, 10.325], [8.563, 4.352, 5.508], [3.985, 6.906, 12.226], [5.712, 1.647, 7.892], [4.513, 8.166, 9.974], [5.797, 2.002, 6.321], [9.168, 8.426, 12.117], [2.737, 7.598, 8.122], [9.898, 2.016, 5.813], [7.941, 2.69, 21.267], [9.414, 9.689, 22.651], [7.037, 9.814, 17.459], [9.416, 2.689, 22.651], [1.577, 7.938, 21.548], [1.38, 7.958, 19.303], [0.21, 4.437, 23.019], [2.69, 6.188, 21.264], [8.364, 4.441, 15.511], [5.411, 6.19, 21.07], [8.269, 0.94, 23.08], [3.018, 4.439, 23.078], [7.939, 6.192, 21.267], [4.076, 4.181, 17.715], [5.234, 2.802, 18.984], [2.896, 7.976, 17.672], [0.21, 7.939, 23.022], [3.29, 1.713, 15.793], [5.41, 9.689, 21.07], [5.28, 9.637, 18.945], [0.937, 4.391, 19.37], [0.235, 6.316, 18.981], [0.164, 2.688, 21.063], [5.458, 0.938, 23.026], [2.692, 2.689, 21.263], [8.27, 7.941, 23.08], [4.164, 2.688, 22.654], [1.401, 0.772, 19.304], [6.827, 0.94, 21.555], [3.017, 0.94, 23.077], [7.526, 7.932, 15.658], [1.217, 8.989, 13.708], [6.829, 4.44, 21.553], [9.306, 0.788, 19.38], [4.939, 5.237, 16.202], [-0.016, 9.611, 18.744], [0.161, 9.688, 21.064], [6.692, 4.261, 19.441], [0.162, 6.189, 21.065], [8.27, 4.442, 23.079], [7.874, 7.639, 17.921], [6.825, 7.94, 21.557], [1.579, 4.437, 21.548], [1.546, 2.546, 17.462], [2.158, 4.257, 16.633], [2.683, 0.718, 17.478], [9.302, 8.014, 19.361], [4.161, 9.688, 22.654], [1.583, 9.546, 17.313], [9.943, 6.859, 14.465], [1.544, 6.073, 17.331], [7.702, 4.427, 17.749], [1.578, 0.939, 21.547], [9.415, 6.189, 22.651], [0.646, 3.986, 15.032], [5.459, 4.438, 23.024], [4.07, 1.176, 18.834], [4.162, 6.188, 22.654], [5.413, 2.688, 21.069], [7.989, 1.201, 17.938], [9.102, 2.99, 17.954], [6.638, 8.152, 19.351], [3.017, 7.939, 23.076], [6.582, 5.983, 17.163], [0.209, 0.94, 23.019], [6.538, 1.05, 19.4], [3.431, 4.408, 15.149], [9.029, 5.852, 18.058], [0.209, 2.442, 19.01], [2.689, 9.689, 21.264], [7.938, 9.69, 21.267], [5.457, 7.939, 23.029], [6.496, 2.739, 17.406], [9.704, 0.792, 15.307], [9.272, 2.221, 14.232], [9.838, 0.533, 17.031], [3.988, 6.85, 16.391], [9.286, 8.206, 15.408], [7.723, 2.93, 14.845], [0.115, 0.219, 12.048], [5.983, 3.363, 14.804], [9.008, 9.782, 14.639], [5.513, 1.567, 12.488], [4.759, 1.851, 14.623], [0.373, 7.641, 13.129], [5.404, 10.492, 14.634], [7.014, 9.854, 15.435], [9.728, 8.324, 17.051], [9.742, 5.1, 14.607], [7.723, 1.301, 15.72], [1.445, 0.137, 13.225], [0.838, 1.257, 14.518], [4.004, 8.151, 19.215]]}, "run_times": ["melt and quench of 2 cells with the learned potential PET-MAD, 64 runs (165 atoms): 2,051 to 6,573 s each on 4 vCPUs (AMD EPYC, Intel Xeon).", "r²SCAN relaxation, 127 runs (165 atoms): 98 to 1,062 s each on 16 vCPUs (AMD EPYC, Intel Xeon).", "HSE06 single point, 3 runs (165 atoms): 389 to 684 s each on 16 vCPUs (AMD EPYC)."]}